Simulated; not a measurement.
{"formula": "MgRh2Zn", "space_group": "Fm-3m", "property": "Bader charges", "method": {"name": "r²SCAN, with Bader's analysis of the density", "program": "our DFT code", "known_error": "In our tests on over 100 crystals, our DFT code's and VASP's mean charges of an element differed by 0.01 e in the median, and by about 0.3 e at most, in perchlorates, where our DFT code's match a calculation with all the electrons."}, "notes": ["A Bader charge is not an oxidation state: in a salt it's usually smaller, and in an alloy it also counts how the atoms share the space.", "Our own script averages the atoms' charges, and gives any maximum of the density on a bond between two like atoms of a non-metal or metalloid to those atoms.", "Electrons between the atoms, as in an electride, count as an atom's unless the density has a maximum there."], "values": {"mean_charges_e": {"Mg": 1.59, "Rh": -0.96, "Zn": 0.33}, "mean_basin_volumes_Å3": {"Mg": 4.9, "Rh": 19.6, "Zn": 11.6}}, "structure": {"cell": {"a": 6.063}, "sites": [["Mg", "4a", 0, 0, 0], ["Rh", "8c", 0.25, 0.25, 0.25], ["Zn", "4b", 0.5, 0.5, 0.5]], "relaxed_in": "r²SCAN", "starting_structure": "a calculated one from the Open Quantum Materials Database"}, "ground_state": {"method": "r²SCAN", "program": "our DFT code", "energy_above_hull_meV_per_atom": 7, "magnetic_order": "none"}, "notes_on_the_results": {"notes": ["The remaining notes are on the crystal's structure and ground state.", "The crystal lies 7 meV per atom above another structure of this formula, one from OQMD in space group P4/mmm."]}, "run_times": {"this_property": ["Our DFT code, r²SCAN single point with Bader charges (4 atoms, 16×16×16 k-mesh): 10 s on 4 vCPUs (AMD EPYC)."]}}